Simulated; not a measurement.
{"formula": "C16H12N8S2", "space_group": "P-1", "property": "relaxed structure and formation energy", "method": {"name": "r²SCAN+rVV10", "program": "dft", "known_error": "On molecular and organic crystals with hydrogen in our tests, none with a Hubbard U, it put 14 formation energies 0.1 eV per atom below their measured enthalpies, and made volumes 5% too small, on average. Its competing phases and elements may have used any of our builds. Put on one zero, their energies agreed within 0.13 meV per atom in nine of ten, but about one magnetic run in fifty ended in another state."}, "notes": ["The hull is built from a list of measured and predicted phases of these elements, in the same method. Most of those were relaxed by a learned potential and then loosely by DFT, which in a few left the potential's cell as it was.", "The formation energy leaves out zero-point energy, which matters with so much hydrogen, and in our tests those of compounds rich in N–H bonds lay 0.06 to 0.19 eV per atom below their measured enthalpies.", "The cohesive energy is relative to free atoms, and not to free molecules.", "An organic compound can lie far above the hull and still keep, since its bonds change only over high barriers.", "The groups are judged by their atoms' distances, and leave out bonds to metals.", "A label such as C1 counts that element's sites, in the structure's order.", "The formation energy is relative to graphite, H₂ molecules, N₂ molecules and orthorhombic S₈.", "Our list of phases has no other structure of this formula, so none was compared.", "In a crystal of molecules, the gap in r²SCAN+rVV10 was typically 35 to 45% narrower than by G₀W₀ in our tests."], "values": {"formation_energy_eV_per_atom": 0.098, "energy_above_hull_meV_per_atom": 275, "cohesive_energy_eV_per_atom": 5.06, "band_gap_eV": 2.1, "gap_is_direct": false, "least_direct_gap_eV": 2.14, "density_g_per_cm3": 1.65, "volume_Å3_per_atom": 10.07, "magnetic_order": "none", "covalent_groups_of_non_metals_per_formula_unit": {"C16H12N8S2": 1}, "dimensions_of_bonding": 0, "is_polar": false, "nearest_neighbours_Å": {"H–N": 1.03, "C–H": 1.08, "C–N": 1.3, "C–S": 1.73}, "neighbours": {"C1, C3 and C4": "1 H at 1.08 Å and 2 C at 1.38 to 1.40 Å (C–C–C 118 to 119°)", "C2": "1 H at 1.09 Å, 1 N at 1.33 Å and 1 C at 1.39 Å (N–C–C 123°)", "C5 and C7": "1 N at 1.35 to 1.40 Å and 2 C at 1.38 to 1.47 Å", "C6": "1 H at 1.08 Å, 1 N at 1.30 Å and 1 S at 1.73 Å (N–C–S 114°)", "C8": "2 N at 1.32 and 1.37 Å (122° apart) and 1 S at 1.74 Å", "H1, H2, H4, H5 and H6": "1 C at 1.08 to 1.09 Å", "H3": "1 N at 1.03 Å, facing 1 N at 1.81 Å (N–H···N 137°)", "N1": "2 C at 1.33 and 1.35 Å (119° apart)", "N2 and N4": "1 C at 1.30 to 1.32 Å and 1 N at 1.36 Å (C–N–N 112 to 113°)", "N3": "1 H at 1.03 Å and 2 C at 1.37 and 1.40 Å (C–N–C 123°)", "S": "2 C at 1.73 and 1.74 Å (86° apart)"}, "lowest_mixture_of_other_formulas": [{"formula": "C3H6N6", "space_group": "P2_1/c", "share_of_atoms": 0.439, "formation_energy_eV_per_atom": -0.23}, {"formula": "C", "share_of_atoms": 0.333}, {"formula": "(NH4)2S5", "space_group": "P2_1/c", "share_of_atoms": 0.132, "formation_energy_eV_per_atom": -0.3, "structure_is_from": "the Materials Project"}, {"formula": "(NH4)2S", "space_group": "Fm-3m", "share_of_atoms": 0.097, "formation_energy_eV_per_atom": -0.377, "structure_is_from": "OQMD"}], "energy_above_that_mixture_meV_per_atom": 275}, "measured": ["Measured at 153 K: a = 5.472 Å, b = 7.962 Å, c = 9.736 Å, α = 91.01°, β = 93.96° and γ = 105.57° (Zhang and Li, Acta Crystallographica E, 2007; COD 2215453). The relaxed volume is 6.1% smaller. In the measured cell, the relaxed fractional coordinates put every atom but H within 0.11 Å of its measured place, and every H within 0.56 Å. A measured place of H is often rough, above all where it was found with X-rays, which hardly see H and put it too near the atom that it is bonded to.", "Measured: volume 10.72 Å³/atom (153 K, diffraction)."], "structure": {"cell": {"a": 5.358, "b": 7.608, "c": 9.685, "alpha": 93.26, "beta": 93.48, "gamma": 103.29}, "sites": [["C", "2i", -0.0136, 0.0694, 0.2452], ["C", "2i", 0.1738, 0.8365, 0.5458], ["C", "2i", 0.2108, 0.9507, 0.666], ["C", "2i", 0.2074, 0.2048, 0.2771], ["C", "2i", 0.2262, 0.3174, 0.3988], ["C", "2i", 0.2802, 0.7262, 0.0414], ["C", "2i", 0.457, 0.4645, 0.4336], ["C", "2i", 0.4934, 0.4024, 0.7886], ["H", "2i", 0.0333, 1.0206, 0.8476], ["H", "2i", 0.1429, 0.7705, 0.9736], ["H", "2i", 0.209, 0.4136, 0.6441], ["H", "2i", 0.3199, 0.8493, 0.4716], ["H", "2i", 0.3882, 0.0529, 0.6893], ["H", "2i", 0.3606, 0.2242, 0.2075], ["N", "2i", 0.0374, 0.2941, 0.4865], ["N", "2i", 0.3452, 0.3244, 0.8821], ["N", "2i", 0.3971, 0.4747, 0.6771], ["N", "2i", 0.4777, 0.2506, 0.9785], ["S", "2i", 0.1872, 0.6088, 0.1842]], "relaxed_in": "r²SCAN+rVV10", "before_relaxation": {"source": "a measured one from the Crystallography Open Database", "space_group": "P-1", "cell": {"a": 5.472, "b": 7.962, "c": 9.736, "alpha": 91.01, "beta": 93.96, "gamma": 105.57}, "sites": [["C", "2i", 0.0012, 0.0774, 0.2527], ["C", "2i", 0.1725, 0.8343, 0.5528], ["C", "2i", 0.1987, 0.9445, 0.6642], ["C", "2i", 0.2173, 0.2118, 0.2844], ["C", "2i", 0.2295, 0.3198, 0.3983], ["C", "2i", 0.2941, 0.7268, 0.0422], ["C", "2i", 0.4589, 0.4667, 0.4347], ["C", "2i", 0.4851, 0.3957, 0.7878], ["H", "2i", 0.0098, 0.9973, 0.8233], ["H", "2i", 0.1813, 0.7667, 0.9841], ["H", "2i", 0.2404, 0.4775, 0.6737], ["H", "2i", 0.3071, 0.8511, 0.4966], ["H", "2i", 0.3481, 0.0327, 0.6842], ["H", "2i", 0.3538, 0.2295, 0.2295], ["N", "2i", 0.0351, 0.297, 0.4811], ["N", "2i", 0.3381, 0.3183, 0.8806], ["N", "2i", 0.3944, 0.4696, 0.6762], ["N", "2i", 0.4702, 0.2465, 0.9794], ["S", "2i", 0.2016, 0.6119, 0.1864]]}}, "notes_on_the_results": {"notes": ["DFT reaches this structure both by itself and after a learned potential has taken the relaxation's first steps. No distortion of lower symmetry was looked for, except any that an order of spins or orbitals brings, so the crystal may be unstable against one.", "Its volume ends 6% smaller than in the measured structure from which it began. The calculation leaves out thermal and zero-point expansion.", "The strongest bonds, judged by their lengths, form separate C₁₆H₁₂N₈S₂ groups, and the shortest contact between those is H–H at 2.31 Å. Between atoms other than H it is N–S at 3.05 Å.", "No moments survive from a start with parallel spins.", "The band gap is indirect, from the zone-boundary point k = (0.5, 0, 0) to the zone-boundary point k = (0, 0.5, 0). The least direct gap lies at the zone-boundary point k = (0, 0.5, −0.5). Here k is in the reciprocal axes of the conventional cell."]}, "run_times": {"relaxation_and_ground_state": ["The learned potential PET-MAD, first guess at the structure, which DFT may not use (38 atoms): 21 s on 4 vCPUs (Intel Xeon).", "r²SCAN+rVV10 single point, 2 runs (38 atoms, 24 k-points, spin-polarised): 10 to 12 s each on 16 vCPUs (AMD EPYC).", "r²SCAN+rVV10 relaxation, 5 runs (38 atoms): from 10 s (30 k-points, 2 steps) to 28 s (24 k-points, 15 steps) on 16 vCPUs (AMD EPYC), summing to 89 s.", "r²SCAN+rVV10 single point with band energies, 2 runs (38 atoms, 30 k-points): 8 s (bands at 114 k-points) and 11 s (bands at 66 k-points) on 16 vCPUs (AMD EPYC).", "Together these used 36 vCPU-minutes."]}}